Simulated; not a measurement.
{"formula": "Zr6PdC4", "space_group": "Cmcm", "property": "orbital make-up of the electronic states", "method": {"name": "r²SCAN, with Löwdin's projections of the states", "program": "our DFT code", "known_error": "In our tests on 61 crystals, our DFT code and VASP agreed within 0.05 eV on a centre and 1 point on a share nine times in ten, but another choice of orbitals often changes a share by 10 to 60% of itself, and typically moves a centre by 0.1 eV, or by 0.3 for an early metal's d and 0.7 for a metal's p."}, "notes": ["Our DFT code projects the states on free atoms' orbitals, made orthogonal by Löwdin's method, and our own script averages over energy, so counts and shares are approximate.", "A shell's centre is the mean energy of the middle 80% of its filled states, over all its element's atoms, and its marks are the means around their 10% and 90% points. Its count includes its share of the bonds, so a formally empty shell has one too.", "Energies are from the Fermi level, and states are counted down to −12 eV, or −17 for Zr 4d and C 2p. A shell may have gaps between its marks, so its centre is a mean and needn't be a level. Weight in a distant band can pull a mark far out, and the centre too.", "Densities of states are of both spins, and are converged to about 5%, except beside narrow peaks and in dips. Those at the Fermi level are averaged over about 0.1 eV, so beside a steep edge they take in its tail.", "The rest of the states lies in shells that aren't named, such as most elements' outer s, or in no orbital, as between the atoms. Most metals' empty p shells aren't projected on, so their neighbours' counts and shares take in part of that weight."], "structure": {"cell": {"a": 3.368, "b": 11.197, "c": 17.746}, "sites": [["Zr", "4a", 0, 0, 0], ["Zr", "4c", 0, 0.1544, 0.25], ["Zr", "8f", 0, 0.2761, 0.5775], ["Zr", "8f", 0, 0.4597, 0.1507], ["Pd", "4c", 0, 0.8361, 0.25], ["C", "8f", 0, 0.0893, 0.1221], ["C", "8f", 0, 0.3609, 0.0395]], "relaxed_in": "r²SCAN", "starting_structure": "a calculated one from the Alexandria database"}, "values": {"filled_shells": {"Zr 4d": {"electrons_per_atom": 2.8, "centre_eV": null, "lower_mark_eV": null, "upper_mark_eV": -0.5}, "Pd 4d": {"electrons_per_atom": 9.1, "centre_eV": -3.91, "lower_mark_eV": -4.5, "upper_mark_eV": -2.9}, "C 2p": {"electrons_per_atom": 3.3, "centre_eV": -2.78, "lower_mark_eV": -4.3, "upper_mark_eV": -1.7}}, "states_at_the_fermi_level_per_eV_per_atom": 0.32, "mean_states_per_eV_per_atom_in_ranges_from_the_fermi_level": {"−1.5 to 0 eV": 0.39, "−0.3 to 0 eV": 0.36, "0 to 0.3 eV": 0.31, "0 to 1.5 eV": 0.37}, "shares_at_the_fermi_level_percent": {"Zr 4d": 71, "C 2p": 11, "Pd 4d": 5, "the rest": 14}, "states_at_the_fermi_level_per_eV_per_atom_of_its_element": {"Zr 4d": 0.42, "Pd 4d": 0.17, "C 2p": 0.093}}, "ground_state": {"method": "r²SCAN", "program": "our DFT code", "energy_above_hull_meV_per_atom": 3, "magnetic_order": "none"}, "notes_on_the_results": {"notes": ["Part of Zr 4d lies far down, among the s bands, which pull its lower mark down to −7.4 eV, and can pull its centre too, which comes out at −2.59 eV, so neither is given as a value.", "Within 1.5 eV of the Fermi level the density of states, per eV and atom and averaged over about 0.1 eV, is highest (0.74) at −0.45 eV. It stays above half of that from −0.83 to −0.18 eV. Within 1.5 eV of the Fermi level it is lowest (0.16) at −1.40 eV."]}, "run_times": {"this_property": ["Our DFT code, r²SCAN single point with density of states (22 atoms, 363 k-points, 1,600-point k-mesh for the density of states): 2.0 min on 16 vCPUs (Intel Xeon)."]}}